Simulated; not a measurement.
{"formula": "MnFe", "space_group": "Pmma", "property": "Bader charges", "method": {"name": "r²SCAN, with Bader's analysis of the density", "program": "our DFT code", "known_error": "In our tests on over 100 crystals, our DFT code's and VASP's mean charges of an element differed by 0.01 e in the median, and by about 0.3 e at most, in perchlorates, where our DFT code's match a calculation with all the electrons."}, "notes": ["A Bader charge is not an oxidation state: in a salt it's usually smaller, and in an alloy it also counts how the atoms share the space.", "Our own script averages the atoms' charges, and gives any maximum of the density on a bond between two like atoms of a non-metal or metalloid to those atoms.", "Electrons between the atoms, as in an electride, count as an atom's unless the density has a maximum there.", "The remaining notes are on the crystal's structure and ground state.", "r²SCAN puts the magnetic metals Cr, Fe and Co too low in energy beside many of their compounds, so one that has been made can seem unstable, most of all where that element is among its competing phases.", "r²SCAN can give a metal moments that are too large, or that the real one lacks, and can choose the wrong order.", "r²SCAN's large moments on Mn made several metals' volumes over 5% too large in our tests."], "caution": "The crystal's structure or ground state is in some doubt; see the notes after the results.", "values": {"mean_charges_e": {"Mn": 0.22, "Fe": -0.22}, "mean_basin_volumes_Å3": {"Mn": 13.0, "Fe": 13.8}}, "structure": {"cell": {"a": 4.283, "b": 2.666, "c": 4.68}, "sites": [["Mn", "2e", 0.25, 0, 0.1474], ["Fe", "2f", 0.25, 0.5, 0.6319]], "relaxed_in": "r²SCAN", "starting_structure": "a calculated one from the Open Quantum Materials Database"}, "ground_state": {"method": "r²SCAN", "program": "our DFT code", "energy_above_hull_meV_per_atom": 138, "magnetic_order": "antiferromagnetic"}, "notes_on_the_results": {"notes": ["The remaining notes are on the crystal's structure and ground state.", "Another structure of this formula, one from the Materials Project in space group P4/mmm, lies 23 meV per atom below the crystal.", "Against the structure on which the magnetic orders were first compared, the lowest one's relaxation strains the crystal by up to 2.9% and shifts atoms by up to 0.12 Å."]}, "run_times": {"this_property": ["Our DFT code, r²SCAN single point with Bader charges (8 atoms, 832 k-points, spin-polarised): 13 s on 16 vCPUs (AMD EPYC)."]}}